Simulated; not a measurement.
{"formula": "LiTaO3", "space_group": "C2/m", "property": "Bader charges", "method": {"name": "r²SCAN, with Bader's analysis of the density", "program": "our DFT code", "known_error": "In our tests on over 100 crystals, our DFT code's and VASP's mean charges of an element differed by 0.01 e in the median, and by about 0.3 e at most, in perchlorates, where our DFT code's match a calculation with all the electrons."}, "notes": ["Sites are numbered by element in the order of the structure's list, and are given only where an element's atoms differ by 0.05 e or more.", "A Bader charge is not an oxidation state: in a salt it's usually smaller, and in an alloy it also counts how the atoms share the space.", "Our own script averages the atoms' charges, and gives any maximum of the density on a bond between two like atoms of a non-metal or metalloid to those atoms.", "The values leave out spin–orbit coupling.", "The remaining notes are on the crystal's structure and ground state.", "In a wide-gap oxide of Ti, V, Nb, Ta, Mo or W, the gap in r²SCAN is typically 0 to 15% below the measured edge of absorption, by our tests."], "structure": {"cell": {"a": 9.32, "b": 8.351, "c": 6.159, "beta": 91.54}, "sites": [["Li", "4g", 0, 0.1858, 0], ["Li", "4i", 0.1849, 0, 0.6753], ["Ta", "4h", 0, 0.3051, 0.5], ["Ta", "4i", 0.2581, 0, 0.2266], ["O", "4i", 0.1547, 0, 0.9716], ["O", "4i", 0.3687, 0, 0.5572], ["O", "8j", 0.1, 0.3291, 0.7911], ["O", "8j", 0.1286, 0.1555, 0.3816]], "relaxed_in": "r²SCAN", "starting_structure": "a guess, made by putting other elements into another crystal's structure, and relaxing or resizing it with learned potentials"}, "values": {"mean_charges_e": {"Li": 0.91, "Ta": 3.0, "O": -1.3}, "charges_of_unlike_sites_e": {"O1": -1.3, "O2": -1.37, "O3": -1.29, "O4": -1.29}, "mean_basin_volumes_Å3": {"Li": 3.4, "Ta": 9.3, "O": 15.7}}, "ground_state": {"method": "r²SCAN", "program": "our DFT code", "energy_above_hull_meV_per_atom": 62, "magnetic_order": "none"}, "notes_on_the_results": {"notes": ["The remaining notes are on the crystal's structure and ground state.", "The crystal lies 62 meV per atom above another structure of this formula, a measured one (COD 2101846) in space group R3c."]}, "run_times": {"this_property": ["Our DFT code, r²SCAN single point with Bader charges (20 atoms, 144 k-points): 8 s on 16 vCPUs (AMD EPYC)."]}}